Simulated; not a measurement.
{"material": "amorphous W₇₀C₃₀", "nominal_atomic_percent": {"C": 30, "W": 70}, "how_its_cells_were_made": "The learned potential PET-MAD-S 1.6 cooled 6 melts of about 100 atoms (starting temperature 4500 K) at 120 K/ps, with its pressure corrected to DFT's, to 45% of their starting temperature, and then to 300 K in a few ps. VASP, in r²SCAN at one k-point, without spin, then relaxed each glass's atoms and volume at 0 K. So fast a quench leaves more disorder than a real glass has, and the composition may really crystallise or unmix.", "cell": "Number 4 of 6. One cell's values scatter about the glass's.", "atoms_in_the_cell": {"C": 30, "W": 70}, "structure": {"method": "A learned potential's quench, relaxed in r²SCAN by VASP.", "cubic_cell_side_angstrom": 10.99, "positions_angstrom": {"C": [[10.54, 7.89, 9.38], [2.19, 7.38, 7.23], [7.67, 8.44, 4.08], [1.23, 1.31, 4.89], [3.75, 9.53, 1.55], [8.79, 5.49, 4.72], [7.59, 5.79, 8.7], [6.89, 0.01, 2.59], [5.75, 4.62, 4.11], [9.13, 8.87, 6.77], [2.96, 1.49, 2.74], [6.15, 0.35, 1.28], [1.43, 2.17, 10.87], [0.06, 5.82, 1.28], [1.58, 10.78, 7.46], [6.16, 1.46, 6.6], [3.49, 9.15, 9.4], [8.39, 1.48, 4.72], [1.01, 10.26, 10.61], [4.29, 1.08, 9.88], [3.0, 6.62, 0.01], [2.91, 3.53, 7.23], [0.51, 8.14, 4.96], [3.83, 9.57, 5.11], [10.27, 2.54, 1.73], [4.7, 3.64, 1.54], [10.4, 1.67, 7.4], [0.28, 4.92, 9.15], [8.08, 5.58, 0.77], [7.23, 2.3, 10.3]], "W": [[9.15, 5.75, 2.65], [6.33, 1.12, 4.46], [0.86, 1.4, 2.85], [4.59, 0.23, 2.46], [5.32, 10.49, 6.39], [4.22, 7.67, 5.91], [8.52, 10.3, 5.13], [2.66, 3.19, 1.42], [2.95, 2.55, 9.44], [6.34, 4.79, 1.98], [9.49, 7.33, 0.35], [0.25, 3.78, 0.03], [6.35, 3.64, 6.14], [7.07, 3.77, 8.84], [7.13, 8.85, 10.77], [5.37, 2.1, 0.31], [8.88, 1.14, 2.75], [8.43, 3.33, 0.88], [8.64, 9.5, 2.28], [1.55, 1.96, 6.88], [7.1, 7.39, 2.15], [10.46, 10.6, 7.05], [0.16, 10.17, 4.22], [4.79, 10.28, 10.84], [0.85, 6.45, 10.31], [2.41, 0.54, 0.75], [6.58, 6.33, 10.44], [8.02, 3.55, 4.03], [5.77, 9.26, 3.98], [2.16, 3.45, 4.52], [4.64, 2.96, 3.51], [8.21, 1.77, 6.81], [1.77, 5.19, 7.58], [6.81, 6.29, 4.68], [10.49, 0.97, 0.44], [10.87, 7.5, 7.07], [1.3, 9.02, 8.76], [7.75, 0.44, 0.11], [4.35, 6.38, 3.44], [4.48, 4.4, 8.42], [3.08, 0.52, 4.7], [0.24, 9.74, 1.64], [0.32, 7.47, 2.82], [10.37, 3.73, 7.72], [8.51, 7.66, 8.61], [7.91, 10.28, 8.19], [9.22, 5.13, 9.8], [1.82, 6.41, 5.13], [4.15, 4.94, 5.66], [1.93, 9.25, 6.04], [2.37, 8.66, 0.28], [9.45, 7.56, 4.8], [4.26, 4.96, 10.97], [5.93, 6.28, 7.52], [4.2, 2.14, 6.42], [0.78, 0.9, 9.16], [8.48, 5.41, 6.81], [6.12, 1.12, 8.7], [0.16, 4.12, 2.69], [3.46, 10.97, 8.32], [9.81, 9.82, 9.99], [7.06, 8.34, 6.3], [2.22, 5.9, 1.8], [10.36, 2.09, 5.17], [10.68, 4.76, 5.23], [2.93, 8.69, 3.27], [5.51, 8.78, 8.62], [3.45, 7.0, 8.95], [9.12, 1.84, 9.27], [4.73, 7.57, 1.14]]}}, "density": {"method": "The volume that VASP's r²SCAN gave after the learned potential's quench.", "known_error": "Against 31 measured amorphous metals it was 3% high on average, and its root-mean-square error in a change was 9%.", "g_per_cm3": 16.6}, "resistivity": {"method": "Calculated by the Kubo–Greenwood formula, in r²SCAN without spin, by our plane-wave PAW DFT code, at 500 eV on a shifted 3×3×3 mesh. The formula's delta function is broadened to a half-width of 0.1 eV at 1/e of its height. The conductivity is averaged over the axes. The structure is VASP's relaxed one, with no thermal motion, so the temperature enters only by the Fermi function. Spin–orbit coupling, localisation beyond the cell, and a real sample's impurities, voids and surfaces are left out.", "known_error": "It narrowly missed our bar on 93 measured amorphous metals with under 40% of Mn, Fe and Co. It was about 10% low on average, and the root-mean-square error of the logarithm was 26% (32% among films), against 53% for one constant. By a split made afterwards, the 71 that are based on transition metals give 21% against 28%, with 83% of clearly different pairs in the right order, where our bar is 85%. All ten that measure over 300 µΩ cm came out at 0.4 to 0.7 of that. Only one of the 93 held nitrogen, and none was a boride or phosphide of an early transition metal.", "at_300_k_microohm_cm": 150.0, "at_other_broadenings_microohm_cm": {"0.05 eV": 158.0, "0.2 eV": 153.0, "0.4 eV": 155.0}, "notes_on_the_results": {"cautions": ["Among the checked alloys that were calculated at 100 to 200 µΩ cm, one constant did as well as this method (22%), so a small difference from another such alloy may not be real."]}}, "density_of_states": {"method": "Our sums over the same levels, in r²SCAN without spin, by our plane-wave PAW DFT code, each broadened by exp(−x²/s²) with s = 0.15 eV, and counting both spins.", "known_error": "It wasn't checked against measurements. A measured Sommerfeld coefficient is larger than the bare one, by the electrons' coupling to vibrations and spins.", "at_the_fermi_level_per_ev_and_atom": 0.46}, "run_times": ["r²SCAN ground state and Kubo–Greenwood sums in our DFT code (100 atoms): 171 s on 16 vCPUs (AMD EPYC)."]}